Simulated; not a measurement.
{"formula": "Ac2MnSbS6", "space_group": "P2_1/c", "property": "Mössbauer parameters", "of": {"nucleus": "121Sb"}, "method": {"name": "r²SCAN", "program": "dft", "known_error": "In our tests its isomer shifts missed 16 measured ones by 0.5 mm/s on average, and its quadrupole couplings missed 83 measured ones of various elements, three of them Sb's, by 10% in the median."}, "notes": ["The parameters are for atoms at rest. Velocities are for the γ ray of 37.13 keV. The coupling is eQVzz, for the ground level's tabulated quadrupole moment Q of −543 mb (Stone, IAEA, INDC(NDS)-0833, 2021).", "The hyperfine field rests on the calculated magnetic order, leaves out its orbital and dipolar parts, and isn't given as a value. At Sb in Pd₂MnSb it was 15% too large (Phys. Rev. C 13, OSTI 7362589).", "The isomer shift is against InSb, from the density at the nucleus by a straight line that is fitted to the measured shifts of 16 sites. In our tests that line put InSb itself at +0.47 mm/s, and not at zero. How well it ranks similar crystals hasn't been tested.", "Spin–orbit coupling is left out, which can move the gradients at and beside Sb. In our tests it moved some heavy elements' by next to nothing, and Bi's in Bi₂Se₃ by over half.", "The gradients are those of the magnetic state, whose order, uneven filling of the orbitals or slight distortion can give a site a gradient or an asymmetry that the structure's symmetry forbids.", "The remaining notes are on the crystal's structure and ground state.", "Without a U, r²SCAN can turn an insulating sulfide or selenide with moments into a metal, as r²SCAN did GaV₄S₈ in our tests, though most such metals had no gap in HSE06 either.", "r²SCAN can give a metal moments that are too large, or that the real one lacks, and can choose the wrong order."], "structure": {"cell": {"a": 6.715, "b": 7.358, "c": 11.799, "beta": 124.31}, "sites": [["Mn", "2a", 0, 0, 0], ["Ac", "4e", 0.2183, 0.0923, 0.7493], ["Sb", "2d", 0.5, 0, 0.5], ["S", "4e", 0.1295, 0.1947, 0.4499], ["S", "4e", 0.2593, 0.6857, 0.4518], ["S", "4e", 0.3427, 0.0184, 0.2419]], "relaxed_in": "r²SCAN", "starting_structure": "a calculated one from the Alexandria database"}, "values": {"sites": {"Sb": {"isomer_shift_mm_per_s": -5.31, "quadrupole_coupling_mm_per_s": -2.57, "Vzz_1e21_V_per_m2": 5.87, "asymmetry": 0.42, "Vzz_axis": "towards a neighbouring S", "contact_hyperfine_field_T": null}}}, "ground_state": {"method": "r²SCAN", "program": "dft", "energy_above_hull_meV_per_atom": 14, "magnetic_order": "ferromagnetic"}, "notes_on_the_results": {"notes": ["At Sb the calculation gives a contact hyperfine field of −289.9 T, counted as positive along the crystal's net spin moment.", "By Löwdin's projections, Sb's valence shell holds 1.73 s and 2.27 p electrons, of which the p orbital along the axis of Vzz holds 0.75 electrons, and the two across it 0.76 each on average. These counts move charge from anions to cations, so they compare only between sites with like neighbours, and to about 0.03 electron. In our tests an imbalance of under 0.2 electron followed the gradient poorly. In a few test crystals an s electron was worth about −19 mm/s of shift, and a p electron +1."]}, "run_times": {"this_property": ["r²SCAN single point with electric field gradients, 2 runs (20 atoms, spin-polarised): 1.9 min (420 k-points) and 2.1 min (200 k-points) on 16 vCPUs.", "r²SCAN single point (20 atoms, 200 k-points, spin-polarised): 3.5 min on 16 vCPUs (Intel Xeon).", "Together these used 2.0 vCPU-hours."]}}